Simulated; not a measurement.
{"formula": "C22H40N6NiO2", "space_group": "P-1", "property": "Bader charges", "method": {"name": "r²SCAN+rVV10, with Bader's analysis of the density", "program": "our DFT code", "known_error": "In our tests on over 100 crystals, our DFT code's and VASP's mean charges of an element differed by 0.01 e in the median, and by about 0.3 e at most, in perchlorates, where our DFT code's match a calculation with all the electrons."}, "notes": ["Sites are numbered by element in the order of the structure's list, and are given only where an element's atoms differ by 0.05 e or more.", "A Bader charge is not an oxidation state: in a salt it's usually smaller, and in an alloy it also counts how the atoms share the space.", "Our own script averages the atoms' charges, and gives any maximum of the density on a bond between two like atoms of a non-metal or metalloid to those atoms.", "The remaining notes are on the crystal's structure and ground state.", "Without a U, the gap in r²SCAN+rVV10 of a compound with moments on an open d shell can be several times too narrow.", "r²SCAN+rVV10 can choose the wrong magnetic order, or give one to a crystal that really has none."], "caution": "The crystal's structure or ground state is in some doubt; see the notes after the results.", "structure": {"cell": {"a": 8.218, "b": 8.478, "c": 8.984, "alpha": 68.54, "beta": 71.72, "gamma": 77.06}, "sites": [["N", "2i", 0.0634, 0.0292, 0.7507], ["N", "2i", 0.1902, 0.7872, 0.0109], ["N", "2i", 0.1956, 0.1381, 0.9702], ["H", "2i", 0.0332, 0.0239, 0.2553], ["H", "2i", 0.0649, 0.4151, 0.848], ["H", "2i", 0.0358, 0.4211, 0.2974], ["H", "2i", 0.0954, 0.2187, 0.514], ["H", "2i", 0.1169, 0.4461, 0.0853], ["H", "2i", 0.1159, 0.6912, 0.8627], ["H", "2i", 0.1518, 0.2653, 0.6665], ["H", "2i", 0.1369, 0.5831, 0.4215], ["H", "2i", 0.159, 0.8336, 0.5489], ["H", "2i", 0.2195, 0.7767, 0.3003], ["H", "2i", 0.2725, 1.0132, 0.4462], ["H", "2i", 0.2929, 0.8412, 1.0038], ["H", "2i", 0.3067, 0.566, 0.161], ["H", "2i", 0.3292, 0.9871, 0.7129], ["H", "2i", 0.3266, 0.5367, 0.6578], ["H", "2i", 0.3878, 0.5099, 0.9195], ["H", "2i", 0.4603, 0.7556, 0.3949], ["H", "2i", 0.4509, 0.4808, 0.3663], ["H", "2i", 0.4581, 0.1661, 0.4901], ["H", "2i", 0.499, 0.6907, 0.8212], ["Ni", "1a", 0, 0, 0], ["C", "2i", 0.0571, 0.2086, 0.6455], ["C", "2i", 0.0588, 0.5158, 0.174], ["C", "2i", 0.1243, 0.6966, 0.3146], ["C", "2i", 0.1771, 0.6364, 0.1628], ["C", "2i", 0.2253, 0.7505, 0.8546], ["C", "2i", 0.2284, 0.921, 0.7133], ["C", "2i", 0.2671, 0.8914, 0.5471], ["C", "2i", 0.3378, 0.168, 0.9466], ["C", "2i", 0.3927, 0.6323, 0.8204], ["C", "2i", 0.4283, 0.6035, 0.6546], ["C", "2i", 0.4347, 0.7732, 0.5152], ["O", "2i", 0.4804, 0.2037, 0.9211]], "relaxed_in": "r²SCAN+rVV10", "starting_structure": "a measured one from the Crystallography Open Database"}, "values": {"mean_charges_e": {"N": -1.23, "H": 0.05, "Ni": 1.21, "C": 0.31, "O": -1.29}, "charges_of_unlike_sites_e": {"N1": -1.09, "N2": -1.09, "N3": -1.52, "H1": 0.38, "H2": 0.05, "H3": -0.01, "H4": -0.02, "H5": 0.02, "H6": 0.02, "H7": 0.04, "H8": 0.0, "H9": -0.02, "H10": 0.03, "H11": -0.01, "H12": 0.43, "H13": 0.02, "H14": 0.02, "H15": -0.01, "H16": 0.03, "H17": 0.03, "H18": 0.01, "H19": -0.02, "H20": 0.0, "C1": 0.34, "C2": -0.05, "C3": 0.01, "C4": 0.36, "C5": 0.34, "C6": 0.34, "C7": 0.0, "C8": 1.98, "C9": 0.0, "C10": 0.03, "C11": 0.02}, "mean_basin_volumes_Å3": {"N": 12.3, "H": 6.2, "Ni": 8.8, "C": 7.5, "O": 18.5}}, "ground_state": {"method": "r²SCAN+rVV10", "program": "our DFT code", "energy_above_hull_meV_per_atom": 91, "magnetic_order": "ferromagnetic", "kind_of_order_is_decided_in_this_method": false}, "notes_on_the_results": {"notes": ["The basins leave out 3% of the cell, where the density is under 0.001 electrons per bohr³.", "The remaining notes are on the crystal's structure and ground state.", "Its volume ends 5% smaller than in the measured structure from which it began. The calculation leaves out thermal and zero-point expansion.", "The magnetic order is undecided, since the lowest states are too close to rank with confidence. The spins lie 8.2 Å or more apart and hardly couple, so they would be paramagnetic at all but the lowest temperatures."]}, "run_times": {"this_property": ["Our DFT code, r²SCAN+rVV10 single point with Bader charges (71 atoms, 80 k-points, spin-polarised): 2.0 min on 16 vCPUs (AMD EPYC)."]}}